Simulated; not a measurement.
{"formula": "Ni2RhPt9", "space_group": "P4/mmm", "property": "orbital make-up of the electronic states", "method": {"name": "r²SCAN, with Löwdin's projections of the states", "program": "our DFT code", "known_error": "In our tests on 61 crystals, our DFT code and VASP agreed within 0.05 eV on a centre and 1 point on a share nine times in ten, but another choice of orbitals often changes a share by 10 to 60% of itself, and typically moves a centre by 0.1 eV, or by 0.3 for an early metal's d and 0.7 for a metal's p."}, "notes": ["Our DFT code projects the states on free atoms' orbitals, made orthogonal by Löwdin's method, and our own script averages over energy, so counts and shares are approximate.", "A shell's centre is the mean energy of the middle 80% of its filled states, over all its element's atoms, and its marks are the means around their 10% and 90% points. Its count includes its share of the bonds, so a formally empty shell has one too.", "Energies are from the Fermi level, and states are counted down to −12 eV. A shell may have gaps between its marks, so its centre is a mean and needn't be a level. Weight in a distant band can pull a mark far out, and the centre too.", "Densities of states are of both spins, and are converged to about 5%, except beside narrow peaks and in dips. Those at the Fermi level are averaged over about 0.1 eV, so beside a steep edge they take in its tail.", "The rest of the states lies in shells that aren't named, such as most elements' outer s, or in no orbital, as between the atoms. Most metals' empty p shells aren't projected on, so their neighbours' counts and shares take in part of that weight.", "These states are calculated without spin–orbit coupling, which would split Pt 5d.", "The remaining notes are on the crystal's structure and ground state.", "The magnetic orders were compared without spin–orbit coupling, which is strong on Rh, and can change which is lowest.", "r²SCAN can give a metal moments that are too large, or that the real one lacks, and can choose the wrong order."], "structure": {"cell": {"a": 3.874, "c": 11.618}, "sites": [["Ni", "2g", 0, 0, 0.335], ["Rh", "1a", 0, 0, 0], ["Pt", "1c", 0.5, 0.5, 0], ["Pt", "2e", 0, 0.5, 0.5], ["Pt", "2h", 0.5, 0.5, 0.3357], ["Pt", "4i", 0, 0.5, 0.1708]], "relaxed_in": "r²SCAN", "starting_structure": "a calculated one from the Alexandria database"}, "values": {"filled_shells": {"Ni 3d": {"electrons_per_atom": 8.7, "centre_eV": -2.1, "lower_mark_eV": -4.3, "upper_mark_eV": -0.5}, "Rh 4d": {"electrons_per_atom": 8.2, "centre_eV": -2.72, "lower_mark_eV": -5.8, "upper_mark_eV": -0.5}, "Pt 5d": {"electrons_per_atom": 8.9, "centre_eV": -3.64, "lower_mark_eV": -6.2, "upper_mark_eV": -0.9}}, "states_at_the_fermi_level_per_eV_per_atom": 1.17, "mean_states_per_eV_per_atom_in_ranges_from_the_fermi_level": {"−1.5 to 0 eV": 1.33, "−0.3 to 0 eV": 1.17, "0 to 0.3 eV": 1.25, "0 to 1.5 eV": 0.65}, "shares_at_the_fermi_level_percent": {"Pt 5d": 62, "Ni 3d": 25, "Rh 4d": 8, "the rest": 5}, "states_at_the_fermi_level_per_eV_per_atom_of_its_element": {"Ni 3d": 1.73, "Rh 4d": 1.16, "Pt 5d": 0.97}}, "ground_state": {"method": "r²SCAN", "program": "our DFT code", "energy_above_hull_meV_per_atom": 11, "magnetic_order": "ferromagnetic"}, "notes_on_the_results": {"notes": ["Within 1.5 eV of the Fermi level the density of states, per eV and atom and averaged over about 0.1 eV, is highest (1.60) at −1.20 eV. Within 1.5 eV of the Fermi level it is lowest (0.25) at the upper end of that range."]}, "run_times": {"this_property": ["Our DFT code, r²SCAN single point with density of states (12 atoms, 243 k-points, 1,734-point k-mesh for the density of states, spin-polarised): 80 s on 16 vCPUs (Intel Xeon)."]}}